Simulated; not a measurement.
{"film": "amorphous In–Ga oxide (In:Ga = 1:1)", "defect": "one N in place of an O", "series": "N atoms in place of O in amorphous In–Ga oxide (In:Ga = 1:1), from site to site", "method": "Plane-wave PAW DFT in our DFT code, at the one k-point (¼, ¼, ¼) and at the film's own fixed lattice. r²SCAN found the structures, with the middle of a smooth cutoff at 330 eV in the searches and then at 540 eV. HSE06, DD-PBE0 and HISS are single points at those structures, at 510 eV. DD-PBE0 has 1/ε∞ = 0.275 of exact exchange, by the film's calculated ε∞, and HISS is a double range-separated hybrid. An even number of electrons was relaxed without spin, and then tested for a lower magnetic state in r²SCAN, but not in the hybrids. \"HSE06, relaxed\" is no single point, but has each structure converged again in HSE06. At each charge DFT relaxed starting structures about the site. Where a first round of those gave a form of the wanted sort, with an even number of electrons, a learned potential proposed more. The lowest form of that sort was taken, which needn't be the lowest in the cell. Where hops were searched, it then settled, step by step, into any lower minimum that it reaches with its charge kept, either over less than 0.2 eV or, if that minimum is no hop away, by a way no higher than its lowest hop. The film wasn't annealed about it. At −1 it's the ion N³⁻ at the chosen O's site, or within 2.5 Å of it. At 0 that N has one hole, and at +1 it's bonded to a neighbouring O, wherever the two then lie. A lone N with two holes, or one that is bonded to several O, wasn't searched. A single hole counts as trapped if two atoms have at least 0.45 of its spin in r²SCAN, by Hirshfeld's moments. r²SCAN tends to spread a hole, and to distort the film too little about it. It may find none where a hybrid would, and the hybrids' single points may bind one too weakly. That, or a missed form, would make the correlation energy U too low. A formation energy has the Fermi level at the same method's conduction edge, counts N from ½N₂ and O from ½O₂ at rest, and has Kumagai and Oba's correction for a charge's images. A level (q/q′) is the Fermi level at which those charges' lowest forms tie. Unless they say otherwise, levels are counted from the same method's conduction edge in the perfect cell, with its atoms at rest, so a positive one is in the band. The valence edge is that cell's highest filled level, and a level under it means that the holes would rather be in the band. Two charges' forms may lie at different places, and what is calculated from both then includes the energy of that move. The edges are from a 2×2×2 mesh through Γ. Electrons that spread over more than a quarter of the atoms are the band's, and give no value. Atoms' charges and spins, lengths and harmonic wavenumbers are r²SCAN's, the last with all but the defect's own atoms held. A free energy adds the ideal gases, those atoms' modes and an O₂'s spin states, less the chosen O's three modes for each O of the film that those atoms include or replace, and no other change in the film's vibrations or edges. To see whether the glass itself had relaxed, each of r²SCAN's forms was undone and relaxed, which can miss a gain. A form one hop away wasn't, and may include one. It's the end of a hop that was recorded, and others may end lower. In, Ga and Zn count as bonded to O, F or N within 2.65, 2.35 and 2.5 Å, and to Cl within 0.35 more. Two anions are bonded within 2.1 Å, or 2.3 with Cl. A metal's count of O leaves out an added O₂. Its bond to O is broken or made if it passes that length by 0.15 Å on both sides. Coordinates are in Å from the middle of the defect's anions, or from the O that has most of a lone hole, as are a form's distances to the chosen site and to other forms. The film's change leaves out any atom that is added or taken out, with its bonds.", "film's_making": "The film is modelled by 8 cubic, periodic and stoichiometric cells of 180 atoms, with no surface and no hydrogen of their own. A learned potential cooled each from a melt, at 10 K/ps from 1,900 to 700 K, at no pressure. r²SCAN relaxed the cells to zero pressure, though a cube keeps a shear stress of about 1 GPa, and aged them: it put a vacancy (neutral, and +2) or a proton at each O, or a hydride beside each metal atom, relaxed, undid that and relaxed again, and kept any form that was over 0.04 eV lower with no O–O or metal–metal bond. A wider search can still find lower ones. A sputtered or ALD film isn't made so, and its structure may differ.", "known_errors": "At 30 sites of ten such defects in three compositions, r²SCAN's search was repeated with up to twice the starts and other random shakes. Of their 55 forms, 51 kept their energy within 0.05 eV. The other four differed by 0.3 to 0.5 eV (20 to 35% of r²SCAN's mean gap), two each way, so a search can miss a lower form. In cells four times as large, relaxed again in r²SCAN at the lower cutoff and with no new search, 55 formation energies moved by 0.13 eV, and 39 levels by 0.12 (root mean squares; both about 9% of that gap). Those of charged added O, of two holes and of two trapped electrons moved by up to 0.5. At the same structures, 16 r²SCAN levels differed in VASP by 0.04 eV, and 47 formation energies by 0.08 (root mean squares; 3 and 6% of that gap). From each method's conduction edge, 27 two-electron levels of added O, and of N, F or Cl in an O's place, lay on average 0.60 eV higher in r²SCAN than in the RPA with G₀W₀'s edge, and 0.42 higher in HSE06 (20 and 14% of G₀W₀'s gap). DD-PBE0's and HISS's differed from the RPA's by 2 and 4% of it (root mean squares).", "lab_check": "No energy or level of this defect in an amorphous film was compared with a measurement, so those and their trends with composition are unchecked. In crystals, the enthalpies of making Zn₃N₂, GaN and InN from their metals' oxides and N₂, with O₂ given off, were compared with measured ones, at 298 K and with r²SCAN's harmonic modes. HSE06's were 8% too low (0.39 eV for each N; a root mean square), which misses our bar of 0.2 eV, DD-PBE0's 8%, r²SCAN's 6% and HISS's 3%. HSE06's changes between metals were off by 22% of the measured changes, within our bar of 50%. In crystalline ZnO, the (0/−1) level's depth under the conduction edge was compared with a measured optical threshold. HSE06's was 45% too shallow (0.95 eV), which misses our bar of 0.3 eV, r²SCAN's 72%, DD-PBE0's 30% and HISS's 27%, though a threshold can overstate a level's depth. There HSE06 puts most of the neutral form's hole on N, as is observed. The level's change between oxides is unchecked. HSE06's gap of amorphous InGaZnO₄ is 21% under measured ones, and DD-PBE0's and HISS's are 8 to 9% over.", "cell": {"atoms": "In36 Ga36 O108", "side_Å": 13.31, "film's_density_g/cm³": 6.02}, "site": "cell 4, site 131 (In2Ga), an O that was chosen at random, apart from its cell's others", "that_O_in_the_perfect_film": {"its_metals_(and_how_many_O_each_has)": "Ga at 1.83 Å (4 O), In at 2.09 Å (5 O), In at 2.10 Å (6 O)", "Bader_charge_e": -1.29, "electron's_potential_energy_over_the_mean_at_O_eV": 0.13, "atoms_within_3.5_Å_of_it_xyz": "O 0.00 0.00 0.00; Ga 0.07 1.11 -1.46; In 0.84 0.70 1.78; In -1.60 -1.18 0.65; O -0.91 -0.24 2.64; O 2.60 1.05 0.70; O 1.59 0.66 -2.41; O -2.97 -0.02 -0.51; O -0.25 2.89 -1.04; O -1.15 0.69 -2.80; O -0.21 2.46 2.18; O 2.79 -1.72 -0.69; O -1.55 -2.94 -0.57"}, "cell's_gap_eV": {"r²SCAN": 1.42, "HSE06": 2.5, "DD-PBE0": 3.45, "HISS": 3.5, "HSE06, relaxed": 2.54}, "calculated_static_permittivity_in_the_correction": 12.9, "charges": [{"charge": "+1", "starting_structures": "33", "it_is": "N bonded to an O", "bonds": ["O–N at 1.558 Å"], "its_anions": [{"atom": "O", "its_metals_(and_how_many_O_each_has)": "In at 2.14 Å (6 O), In at 2.15 Å (4 O), In at 2.60 Å (5 O)", "Bader_charge_e": -0.9}, {"atom": "N", "its_metals_(and_how_many_O_each_has)": "Ga at 1.92 Å (3 O), In at 2.13 Å (5 O), In at 2.22 Å (4 O)", "Bader_charge_e": -0.94}], "from_the_chosen_site_Å": 1.21, "film's_change": {"furthest_move": "O by 1.62 Å", "move_over_0.5_Å": "8 O, 2 Ga and 5 In", "bonds_broken": "5 In–O and 2 Ga–O", "bonds_made": "8 In–O and 2 Ga–O"}, "atoms_within_3.5_Å_xyz": "O -0.62 0.14 0.45; N 0.62 -0.14 -0.45; In -1.11 -1.48 -0.86; In 1.87 0.41 1.17; Ga 0.89 0.87 -2.05; In -1.09 1.63 1.93; O 0.85 2.27 1.48; O -2.49 -0.18 -1.83; O 1.76 -1.39 2.23; O -2.07 2.51 0.06; O 0.59 2.71 -1.89; O -0.21 0.07 -3.39; O -0.01 -3.27 0.99; O -2.97 0.40 1.64; O -2.50 -2.27 0.54; O 0.04 -2.92 -1.90", "its_own_atoms'_wavenumbers_cm⁻¹": [785, 616, 480, 466, 277, 171], "highest_filled_Kohn–Sham_level,_where_it's_over_the_valence_edge_and_lies_at_the_defect,_from_the_conduction_edge_eV": {"r²SCAN": -1.01, "HSE06": -1.99, "DD-PBE0": -2.92, "HISS": -2.88, "HSE06, relaxed": -1.86}, "formation_energy_eV": {"r²SCAN": 6.21, "HSE06": 6.55, "DD-PBE0": 7.04, "HISS": 7.46, "HSE06, relaxed": 6.55}, "of_which_the_images'_correction_in_r²SCAN_eV": 0.12, "to_add_for_a_free_energy_eV": {"against": "1 bar of N₂ and 0.2 bar of O₂"}}, {"charge": "0", "starting_structures": "6, of which 1 shared their charge with a band, or had no bond to hold it", "its_anions": [{"atom": "N", "its_metals_(and_how_many_O_each_has)": "Ga at 1.89 Å (3 O), In at 2.13 Å (4 O), In at 2.13 Å (5 O)", "Bader_charge_e": -1.11, "spin": 0.81}], "atoms_with_at_least_0.1_of_the_hole's_spin": [{"atom": "N", "its_metals_(and_how_many_O_each_has)": "Ga at 1.89 Å (3 O), In at 2.13 Å (4 O), In at 2.13 Å (5 O)", "Bader_charge_e": -1.11, "spin": 0.81, "is_the_defect's_own_atom": true}], "from_the_chosen_site_Å": 0.05, "film's_change": {"furthest_move": "O by 0.09 Å"}, "atoms_within_3.5_Å_xyz": "N 0.00 0.00 0.00; Ga 0.10 1.12 -1.52; In 0.89 0.67 1.81; In -1.59 -1.27 0.64; O -0.90 -0.27 2.68; O 2.68 1.02 0.73; O 1.63 0.64 -2.43; O -2.95 -0.07 -0.52; O -0.23 2.90 -1.09; O -1.10 0.72 -2.87; O -0.18 2.42 2.18; O 2.79 -1.73 -0.70; O -1.55 -3.03 -0.58; O 0.05 -1.89 -2.90", "formation_energy_eV": {"r²SCAN": 4.61, "HSE06": 4.64, "DD-PBE0": 4.64, "HISS": 4.7, "HSE06, relaxed": 4.64}}, {"charge": "−1", "starting_structures": "21", "it_is": "a nitride ion", "its_anions": [{"atom": "N", "its_metals_(and_how_many_O_each_has)": "Ga at 1.84 Å (3 O), In at 2.06 Å (5 O), In at 2.06 Å (4 O)", "Bader_charge_e": -1.51}], "from_the_chosen_site_Å": 0.21, "film's_change": {"furthest_move": "O by 0.14 Å"}, "atoms_within_3.5_Å_xyz": "N 0.00 0.00 0.00; Ga -0.09 1.22 -1.38; In -1.70 -0.99 0.62; In 0.69 0.84 1.75; O 2.57 1.25 0.80; O 1.41 0.84 -2.47; O -1.07 -0.06 2.77; O -1.29 0.87 -2.78; O -3.14 0.16 -0.54; O 2.71 -1.56 -0.66; O -0.39 3.07 -1.07; O -1.69 -2.82 -0.56; In 1.89 -1.25 -2.55; O -0.35 2.63 2.21; O -0.10 -1.75 -2.99", "its_own_atoms'_wavenumbers_cm⁻¹": [742, 618, 319], "highest_filled_Kohn–Sham_level,_where_it's_over_the_valence_edge_and_lies_at_the_defect,_from_the_conduction_edge_eV": {"r²SCAN": -0.37, "HSE06": -1.17, "DD-PBE0": -2.06, "HISS": -1.89, "HSE06, relaxed": -1.22}, "formation_energy_eV": {"r²SCAN": 4.45, "HSE06": 4.24, "DD-PBE0": 3.87, "HISS": 4.07, "HSE06, relaxed": 4.2}, "of_which_the_images'_correction_in_r²SCAN_eV": 0.13, "to_add_for_a_free_energy_eV": {"against": "1 bar of N₂ and 0.2 bar of O₂", "100 °C": -0.05}}], "between_the_charges'_forms_in_r²SCAN_Å": {"+1 and 0": 1.2, "+1 and −1": 1.4, "0 and −1": 0.3}, "levels_from_the_conduction_edge_eV": {"(+1/−1)": {"r²SCAN": -0.88, "HSE06": -1.15, "DD-PBE0": -1.58, "HISS": -1.69, "HSE06, relaxed": -1.17}, "(+1/0)": {"r²SCAN": -1.61, "HSE06": -1.91, "DD-PBE0": -2.39, "HISS": -2.75, "HSE06, relaxed": -1.91}, "(0/−1)": {"r²SCAN": -0.15, "HSE06": -0.4, "DD-PBE0": -0.77, "HISS": -0.63, "HSE06, relaxed": -0.44}}, "those_levels_over_the_valence_edge_eV": {"(+1/−1)": {"r²SCAN": 0.54, "HSE06": 1.35, "DD-PBE0": 1.87, "HISS": 1.81, "HSE06, relaxed": 1.37}, "(+1/0)": {"r²SCAN": -0.19, "HSE06": 0.59, "DD-PBE0": 1.06, "HISS": 0.75, "HSE06, relaxed": 0.63}, "(0/−1)": {"r²SCAN": 1.27, "HSE06": 2.1, "DD-PBE0": 2.68, "HISS": 2.87, "HSE06, relaxed": 2.11}}, "correlation_energy_U,_the_second_electron's_level_less_the_first's_eV": {"r²SCAN": 1.45, "HSE06": 1.51, "DD-PBE0": 1.62, "HISS": 2.13, "HSE06, relaxed": 1.47}, "stablest_of_these_charges_at_the_conduction_edge,_before_any_hop": {"r²SCAN": "−1", "HSE06": "−1", "DD-PBE0": "−1", "HISS": "−1", "HSE06, relaxed": "−1"}, "those_methods_agree_on_it": true, "formation_energy_of_this_site's_bare_vacancy,_before_any_settling_elsewhere,_by_charge_eV": {"+2": {"r²SCAN": 3.04, "HSE06": 3.3, "DD-PBE0": 4.15, "HISS": 4.47, "HSE06, relaxed": 3.36}, "0": {"r²SCAN": 4.06, "HSE06": 3.92, "DD-PBE0": 3.99, "HISS": 4.41}}, "energy_of_filling_it_from_½N₂,_with_electrons_at_the_conduction_edge_eV": {"from charge 0 to −1": {"r²SCAN": 0.39, "HSE06": 0.32, "DD-PBE0": -0.11, "HISS": -0.34}, "from charge +2 to −1": {"r²SCAN": 1.41, "HSE06": 0.95, "DD-PBE0": -0.28, "HISS": -0.39, "HSE06, relaxed": 0.85}}, "notes": ["At charge +1, the film doesn't go back once the defect is undone, but in r²SCAN stays 0.55 eV over where it began.", "In r²SCAN the level (+1/0) is under the valence edge, so that charge's holes would rather be in the band."], "note_on_the_runs": "A run of rough relaxations has up to four, with the time of all and the steps of the longest.", "run_times": ["rough r²SCAN relaxations of a search, in our DFT code, 30 runs (180 atoms): 86 to 2,020 s each on 4 vCPUs (AMD EPYC, Intel Xeon).", "relaxations with a learned potential, and not DFT, 2 runs (180 atoms): 7 s each on one shared H100.", "r²SCAN relaxation and single point, in our DFT code, 4 runs (180 atoms): 327 to 528 s each on 8 vCPUs (AMD EPYC 9755).", "single points in HSE06, DD-PBE0, HISS, with the search for lower states, in our DFT code, 3 runs (180 atoms): 41 to 126 s each on one H100.", "HSE06 relaxation and single point, in our DFT code, 3 runs (180 atoms): 23 to 54 s each on one H100.", "r²SCAN force constants by finite differences, in our DFT code, 3 runs (180 atoms): 295 to 860 s each on 8 vCPUs (AMD EPYC, AMD EPYC 9755).", "the molecule N₂ in each method, with its modes, in our DFT code (2 atoms): 189 s on 8 vCPUs (AMD EPYC).", "the molecule O₂ in each method, in our DFT code (2 atoms): 256 s on 8 vCPUs (AMD EPYC).", "rough r²SCAN relaxations of a search, in our DFT code (180 atoms): 12 s on one H200.", "r²SCAN relaxation and single point, in our DFT code (180 atoms): 20 s on one H200.", "single points in HSE06, DD-PBE0, HISS, with the search for lower states, in our DFT code (180 atoms): 39 s on one H200.", "HSE06 relaxation and single point, in our DFT code (180 atoms): 21 s on one H200.", "single points in r²SCAN, HSE06, DD-PBE0, HISS, with the search for lower states, in our DFT code (180 atoms): 140 s on one H200.", "single points in HSE06, with the search for lower states, in our DFT code (180 atoms): 45 s on one H200."]}